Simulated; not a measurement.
{"formula": "C10H12F8", "space_group": "P2_1/c", "property": "effective masses", "method": {"name": "r²SCAN+rVV10 without spin–orbit coupling or phonons, as the bare bands' conductivity masses, averaged over each edge's carriers at 300 K", "program": "The DFT code and BoltzTraP2 26.3.1"}, "notes": ["A carrier's mass is the harmonic mean over directions.", "The distance to the next band is the least at one k-point, among the states within 0.1 eV of the edge.", "Coordinates of k are in the reciprocal axes of the conventional cell.", "The remaining notes are on the crystal's structure and ground state.", "In a crystal of molecules, the gap in r²SCAN+rVV10 was typically 35 to 45% narrower than by G₀W₀ in our tests."], "caution": "Some of these results are doubtful; see the notes after them.", "structure": {"cell": {"a": 6.604, "b": 10.514, "c": 8.762, "beta": 123.44}, "sites": [["C", "4e", 0.0298, 0.1034, 0.2248], ["C", "4e", 0.2943, 0.0901, 0.3822], ["C", "4e", 0.3039, 0.008, 0.5319], ["C", "4e", 0.3927, 0.2221, 0.4607], ["C", "4e", 0.4378, 0.026, 0.3128], ["H", "4e", 0.1997, 0.579, 0.9689], ["H", "4e", 0.2164, 0.0581, 0.5897], ["H", "4e", 0.2635, 0.2241, 0.9757], ["H", "4e", 0.3404, 0.5588, 0.7351], ["H", "4e", 0.4365, 0.7149, 0.9069], ["H", "4e", 0.4471, 0.0888, 0.2178], ["F", "4e", 0.0009, 0.178, 0.0888], ["F", "4e", 0.0744, 0.0094, 0.8515], ["F", "4e", 0.106, 0.6562, 0.2195], ["F", "4e", 0.4388, 0.2077, 0.8472]], "relaxed_in": "r²SCAN+rVV10", "starting_structure": "a measured one from the Crystallography Open Database"}, "values": {"electron_mass_mₑ": 1.9, "electron_masses_by_direction_mₑ": {"at 6° from c": 1.1, "along b": 2.6, "at 6° from the normal to the bc plane": 3.5}, "electron_density_of_states_mass_mₑ": 3.7, "effective_density_of_conduction_states_at_300_K_per_cm3": 1.8e+20, "conduction_bottom_at": "near k = (0.07, 0.19, 0.01)", "distance_to_the_next_conduction_band_eV": 0.0, "hole_mass_mₑ": 4.4, "hole_masses_by_direction_mₑ": {"along b": 2.9, "along c": 3.4, "normal to the bc plane": 26}, "hole_density_of_states_mass_mₑ": 4.8, "effective_density_of_valence_states_at_300_K_per_cm3": 2.7e+20, "valence_top_at": "Γ", "distance_to_the_next_valence_band_eV": 0.0}, "ground_state": {"method": "r²SCAN+rVV10", "program": "dft", "energy_above_hull_meV_per_atom": 176, "magnetic_order": "none"}, "notes_on_the_results": {"notes": ["The conduction band comes within 0.02 eV of its bottom at Γ too.", "The remaining notes are on the crystal's structure and ground state.", "Its volume ends 10% smaller than in the measured structure from which it began. The calculation leaves out thermal and zero-point expansion."], "on_the_method": {"known_error": "We have no test on crystals of molecules or on bands as narrow as its holes', whose masses depend strongly on the functional, and whose real carriers often hop as small polarons."}}, "run_times": {"this_property": ["r²SCAN+rVV10 single point with band energies, 7 runs (60 atoms, 20 k-points): from 6 s (bands at 2 k-points) to 39 s (bands at 320 k-points) on 16 vCPUs (AMD EPYC), summing to 2.8 min.", "BoltzTraP2, band interpolation and Boltzmann transport (60 atoms, 8 bands, 769 irreducible k-points): 27 s on 4 vCPUs (AMD EPYC).", "Together these used 47 vCPU-minutes."]}}